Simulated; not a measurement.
{"formula": "MgAgIn2", "space_group": "R-3m", "property": "optical response and colour of a metal", "method": {"name": "r²SCAN", "program": "dft", "known_error": "In our tests on 21 metals, its reflectance near 633 nm missed the measured one by 4 percentage points in the median, but by 19 to 28 in copper, TiN and AuAl₂, and in an earlier test by 38 in VN."}, "notes": ["The spectrum is that of independent particles, without local fields or spin–orbit coupling. The free electrons' damping isn't calculated, but taken as 0.1 eV. The transitions between bands are smeared by 0.1 eV, and their lifetimes, which would smooth peaks and dips, are left out.", "A reflectance is a flat surface's at normal incidence, and the colour is that of its mirror reflection in daylight. They and ε are means over polarisations. The film is free-standing and has that mean ε, and the sunlight is AM1.5G. The sphere is far smaller than the wavelength, and a value for a range is a mean over photon energy. The dip is the lowest clear local minimum from 390 to 750 nm, and its place is only rough.", "r²SCAN puts the filled d bands of Ag too high, so any transitions from them begin too low, in a true metal by some tenths of an eV.", "The lowest plasmon is taken as the first energy at which ε₁ rises through zero with an ε₂ under 2, or under 5 if that zero is sharp. The strongest peak of energy loss can lie far higher. Over 8 eV ε₁ often grazes zero, so the plasmon can be many eV wide, and another zero could have counted. Its energy hasn't been tested against measurement."], "caution": "The crystal's structure or ground state is in some doubt; see the notes after the results.", "values": {"unscreened_plasma_energy_of_free_electrons_eV": 7.27, "least_unscreened_plasma_energy_over_polarisations_eV": 5.78, "polarisation_of_plasmon_and_onset": "across c", "lowest_plasmon_eV": 10.48, "interband_onset_eV": null, "reflectance_percent": {"450 nm": 81, "550 nm": 79, "633 nm": 82, "650 nm": 82}, "permittivity_at_633_nm": {"ε1": -25, "ε2": 20}, "dip_in_reflectance": {"wavelength_nm": 520, "reflectance_percent": 78}, "interband_ε2": {"0.5 eV": 136, "0.75 eV": 81, "1 eV": 61, "1.25 eV": 32, "1.5 eV": 31, "2 eV": 19, "3 eV": 7.7, "5 eV": 1.7}, "plasmonic_quality_−ε1/ε2_at_633_nm": 1.2, "colour_CIELAB": {"L*": 92, "a*": 2, "b*": -1, "C*": 2}, "sunlight_absorbed_by_an_opaque_piece_percent": 18, "daylight_through_a_10_nm_film_percent": 17, "width_of_hyperbolic_range_eV": 0.0, "absorption_of_a_small_sphere_in_water_um2_per_um3": {"400 to 700 nm": 7.3, "700 to 1350 nm": 2.0}, "mean_interband_ε2_from_800_to_2500_nm": 64}, "structure": {"cell": {"a": 3.311, "c": 27.754}, "sites": [["Mg", "3a", 0, 0, 0], ["Ag", "3b", 0, 0, 0.5], ["In", "6c", 0, 0, 0.2463]], "relaxed_in": "r²SCAN", "starting_structure": "a calculated one from the Alexandria database"}, "ground_state": {"method": "r²SCAN", "program": "dft", "energy_above_hull_meV_per_atom": 67, "magnetic_order": "none"}, "notes_on_the_results": {"notes": ["The free electrons' plasma energy is 7.27 eV (7.9 across c and 5.8 along c). The plasmon is given for light polarised across c, where the crystal conducts best. With the transitions between bands, the lowest plasmon lies at 10.48 eV, where that polarisation's ε₁ rises through zero and ε₂, with the free electrons' part, is 0.50.", "For light polarised across c, the ε₂ of the transitions between bands is already over 1 at 0.3 eV, the lowest energy that is looked at, so no onset is given. A clear window, in which it stays under 1 just above the plasmon, is looked for only where the plasmon lies under 5 eV.", "At 633 nm, by axis, ε is −30 + 13i across c and −16 + 35i along c. Depending on the polarisation, it reflects 87% across c and 71% along c, a contrast of 16 points.", "The absorption of a small sphere of it in water has no strong, clear peak between 0.5 and 5 eV, but rises to 264 μm² per μm³ by 5 eV. The sphere's plasmon needs ε₁ near −3.5 and a small ε₂.", "From 1.30 eV to 1.55 eV, ε₁ is negative for one polarisation and positive for another. But to count as hyperbolic it has to be larger in size than ε₂ in both, and no such range is 0.05 eV wide. Within that stretch it comes nearest at 1.40 eV, where ε is −60 + 30i across c and 11 + 34i along c.", "The remaining notes are on the crystal's structure and ground state.", "Another structure of this formula, one from Alexandria in space group I4/mmm, lies 43 meV per atom below the crystal."]}, "run_times": {"this_property": ["r²SCAN single point with independent-particle optics (4 atoms, 784 k-points, 56 bands, k·p interpolation between the k-points): 44 s on 4 vCPUs (Intel Xeon)."]}}